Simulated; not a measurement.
{"formula": "CoNi2", "space_group": "Pm", "property": "electric field gradients and quadrupole couplings", "method": {"name": "r²SCAN", "program": "our DFT code", "known_error": "In our tests on 74 crystals, none a known magnet or with a U, 83 quadrupole couplings lay typically 10% from the measured ones, but small ones can be far off, and in four salts with nearly degenerate d orbitals Fe's Mössbauer splittings were mostly 1.6 to 3 times too large."}, "notes": ["The gradients are for atoms at rest. Vzz is the tensor's principal value of largest size. A coupling is the size of eQVzz/h, for the isotope's tabulated quadrupole moment Q (Stone, IAEA, INDC(NDS)-0833, 2021). A site's number counts its element's sites in the structure's order.", "The gradient at Ni1, Ni2, Ni3 and Ni4 is less sure than the known error says. In our repeats of gradients over 0.3 × 10²¹ V/m² that passed our other checks, our DFT code's and VASP's sizes differed by over a quarter at 17 of 48 sites of Ni and 12 of 44 of Ir, against 4% of all others.", "The gradients are those of the magnetic state, whose order, uneven filling of the orbitals or slight distortion can give a site a gradient or an asymmetry that the structure's symmetry forbids. Where it makes a site's atoms differ, the largest is given. An NQR line leaves out the hyperfine field of that order, which would split it.", "The remaining notes are on the crystal's structure and ground state.", "r²SCAN puts the magnetic metals Cr, Fe and Co too low in energy beside many of their compounds, so one that has been made can seem unstable, most of all where that element is among its competing phases.", "r²SCAN can give a metal moments that are too large, or that the real one lacks, and can choose the wrong order."], "caution": "Some of these results are doubtful; see the notes after them.", "values": {"sites": {"Co1": {"Vzz_1e21_V_per_m2": 2.74, "asymmetry": 0.7, "Vzz_axis": "at 88° to its shortest bond (to Co)", "isotope": "59Co", "quadrupole_coupling_size_MHz": 27.9, "highest_NQR_line_MHz": 5.67}, "Co2": {"Vzz_1e21_V_per_m2": 1.63, "asymmetry": 0.56, "Vzz_axis": "at 89° to its shortest bond (to Co)", "isotope": "59Co", "quadrupole_coupling_size_MHz": 16.6, "highest_NQR_line_MHz": 3.43}, "Ni1": {"Vzz_1e21_V_per_m2": -0.56, "asymmetry": 0.9, "isotope": "61Ni", "quadrupole_coupling_size_MHz": 2.19, "highest_NQR_line_MHz": 1.24}, "Ni2": {"Vzz_1e21_V_per_m2": 0.45, "asymmetry": 0.92, "isotope": "61Ni", "quadrupole_coupling_size_MHz": 1.78, "highest_NQR_line_MHz": 1.01}, "Ni3": {"Vzz_1e21_V_per_m2": 0.63, "asymmetry": 1.0, "isotope": "61Ni", "quadrupole_coupling_size_MHz": 2.49, "highest_NQR_line_MHz": 1.43}, "Ni4": {"Vzz_1e21_V_per_m2": 0.59, "asymmetry": 0.79, "isotope": "61Ni", "quadrupole_coupling_size_MHz": 2.32, "highest_NQR_line_MHz": 1.27}}}, "structure": {"cell": {"a": 4.289, "b": 2.456, "c": 6.205, "beta": 103.66}, "sites": [["Co", "1a", 0, 0, 0], ["Co", "1b", 0.2784, 0.5, 0.3272], ["Ni", "1a", 0.2221, 0, 0.6625], ["Ni", "1a", 0.7785, 0, 0.3302], ["Ni", "1b", 0.4992, 0.5, 0.997], ["Ni", "1b", 0.7227, 0.5, 0.6646]], "relaxed_in": "r²SCAN", "starting_structure": "a calculated one from the Alexandria database"}, "ground_state": {"method": "r²SCAN", "program": "our DFT code", "energy_above_hull_meV_per_atom": 37, "magnetic_order": "ferromagnetic"}, "notes_on_the_results": {"notes": ["By Löwdin's projections, Co1's d orbitals hold 7.73 electrons, and dxy + dx²−y² − (dxz + dyz)/2 − dz² is +0.09, with z along the axis of Vzz; Co2's d orbitals hold 7.74 electrons, and dxy + dx²−y² − (dxz + dyz)/2 − dz² is +0.05, with z along the axis of Vzz. These counts move charge from anions to cations, so they compare only between sites with like neighbours, and to about 0.03 electron. A positive imbalance makes Vzz more positive, but uneven p orbitals, which aren't counted, often outweigh it.", "At Ni1, Ni2, Ni3 and Ni4, a coarser mesh of k-points may change the gradient by up to a quarter, or by 0.04 × 10²¹ V/m² where it is small.", "Where the asymmetry is near 1, Vzz's sign and axis say little.", "The remaining notes are on the crystal's structure and ground state.", "Another structure of this formula, one from Alexandria in space group Immm, lies 31 meV per atom below the crystal."]}, "run_times": {"this_property": ["Our DFT code, r²SCAN single point with electric field gradients, 2 runs (6 atoms, spin-polarised): 1.9 min (2,940 k-points) and 3.1 min (5,984 k-points) on 16 vCPUs (AMD EPYC).", "Our DFT code, r²SCAN single point (6 atoms, 1,320 k-points, spin-polarised): 60 s on 16 vCPUs (AMD EPYC).", "Together these used 97 vCPU-minutes."]}}